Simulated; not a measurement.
{"formula": "K2AgVS4", "space_group": "Fddd", "property": "relaxed structure and ground state", "method": {"name": "MS2", "program": "VASP 6.6.1", "in_general": "The crystal is relaxed with density functional theory in VASP, a plane-wave PAW code, using MS2, a meta-GGA functional, with spin. DFT starts from a learned potential's guess (PET-MAD or PET-OMat) where that lies near the starting structure, and from the starting structure too where the guess goes far. A few collinear magnetic orders are tried wherever a moment survives, and the relaxation keeps the starting symmetry unless such an order lowers it. All this is at 0 K, for perfectly ordered crystals, without zero-point energy, spin–orbit coupling, a Hubbard U or long-range dispersion forces. VASP gives the energies, forces and stresses, and our own optimiser moves the atoms and the cell, with the stress corrected for the finite cutoff. In our tests, runs on one structure settled in states up to 0.17 eV per atom apart, and volumes were up to 8% too small."}, "structure": {"origin_choice": 2, "cell": {"a": 5.754, "b": 13.059, "c": 22.383}, "sites": [["K", "16g", 0.125, 0.125, 0.4439], ["Ag", "8a", 0.125, 0.125, 0.125], ["V", "8b", 0.125, 0.125, 0.625], ["S", "32h", 0.0787, 0.2747, 0.9322]], "relaxed_in": "MS2", "starting_structure": "a measured one from the Crystallography Open Database", "before_relaxation": {"space_group": "Fddd", "origin_choice": 2, "cell": {"a": 5.807, "b": 12.939, "c": 22.296}, "sites": [["K", "16g", 0.125, 0.125, 0.4442], ["Ag", "8a", 0.125, 0.125, 0.125], ["V", "8b", 0.125, 0.125, 0.625], ["S", "32h", 0.0781, 0.2739, 0.9324]]}}, "values": {"volume_Å3_per_atom": 26.28, "density_g_per_cm3": 2.88, "formation_energy_eV_per_atom": -1.005, "band_gap_eV": 1.64, "least_direct_gap_eV": 1.68, "magnetic_order": "none"}, "measured": ["Measured at an unlisted temperature: a = 5.807 Å, b = 12.939 Å and c = 22.296 Å (Bensch and Dürichen, Chemische Berichte, 1996; COD 1509426). The relaxed volume is 0.4% larger. In the measured cell, the relaxed fractional coordinates put every atom within 0.02 Å of its measured place."], "notes_on_the_results": {"notes": ["Relaxed K₂AgVS₄: space group Fddd, 16 atoms in the primitive cell, 26.28 Å³ per atom, 2.88 g/cm³", "Neighbours: K has 8 S at 3.27 to 3.71 Å. Ag has 4 S at 2.50 Å and 2 V at 2.88 Å [AgS₄ tetrahedron, angles 94 to 118°]. V has 4 S at 2.17 Å and 2 Ag at 2.88 Å [VS₄ tetrahedron, angles 106 to 115°]. S has 1 V at 2.17 Å, 1 Ag at 2.50 Å (V–S–Ag 76°) and 4 K at 3.27 to 3.71 Å. The shortest K–Ag distance is 3.89 Å and K–V 3.89 Å.", "Formation energy: −1.005 eV per atom, from bcc K (space group Im-3m), fcc Ag (space group Fm-3m), bcc V (space group Im-3m) and orthorhombic S₈ (space group Fddd).", "Magnetism: no moments survive from a start with parallel spins.", "Band gap (MS2): 1.64 eV, indirect, from a point near k = (0.48, 0, 0) to Γ. The least direct gap is 1.68 eV, at a point near k = (0.48, 0, 0). Here k is in the reciprocal axes of the conventional cell."]}, "run_times": {"this_calculation": ["VASP, MS2 single point (16 atoms, 15 k-points, spin-polarised, light settings): 7.7 min on 4 vCPUs (Intel Xeon).", "VASP, MS2 single point (16 atoms, 81 k-points): 7.6 min on 16 vCPUs (AMD EPYC).", "The learned potential PET-OMat, finite-difference Hessian to precondition DFT's relaxation (16 atoms): 10 s on 4 vCPUs (AMD EPYC).", "VASP, MS2 relaxation (16 atoms, 15 k-points, 3 steps): 10 min on 16 vCPUs (AMD EPYC).", "VASP, MS2 single point with band energies (16 atoms, 20 k-points, bands at 110 k-points): 27 min on 16 vCPUs (AMD EPYC).", "Together these used 13 vCPU-hours."]}}